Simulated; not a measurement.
{"formula": "MnCu6Sn", "space_group": "Amm2", "property": "magnetic ground state among collinear orders", "method": {"name": "r²SCAN", "program": "dft", "known_error": "On metals of V to Ni other than oxides and halides in our tests, it told rightly whether a magnet has a net moment or is an antiferromagnet in 82 of 96, made strong magnets' net moments 14% too large on average, and gave moments to 13 of 22 that have no magnetic order. Its competing phases and elements may have used any of our builds. Put on one zero, their energies agreed within 0.13 meV per atom in nine of ten, but about one magnetic run in fifty ended in another state."}, "notes": ["The moments are spins alone, and a site's is that within a sphere whose radius is about 0.4 of its atom's shortest bond.", "The values with spin–orbit coupling rest on a further run, with no atom moved and the spins started along c. All the others leave it out.", "Plain r²SCAN's moments in the antiferromagnetic metals that we tested were about right where the measured ones are large, but 1 to 2 μB too high where those are about 2 μB or less. Plain r²SCAN also gives moments, small or large, to many metals that have no magnetic order."], "caution": "Some of these results are doubtful; see the notes after them.", "structure": {"cell": {"a": 4.181, "b": 5.911, "c": 8.581}, "sites": [["Mn", "2a", 0, 0, 0], ["Cu", "2a", 0, 0, 0.4722], ["Cu", "2b", 0.5, 0, 0.8024], ["Cu", "4d", 0, 0.2108, 0.7305], ["Cu", "4e", 0.5, 0.2177, 0.5359], ["Sn", "2b", 0.5, 0, 0.2664]], "relaxed_in": "r²SCAN", "starting_structure": "a calculated one from the Alexandria database"}, "values": {"magnetic_order": "antiferromagnetic", "kind_of_order_is_decided_in_this_method": true, "net_moment_μB_per_formula_unit": 0.0, "site_moments_μB": {"Mn": [4.03, -4.03]}, "with_spin_orbit": {"sizes_of_spin_moments_μB": {"Mn": 4.04}}, "without_it_on_the_same_k_points": {"sizes_of_spin_moments_μB": {"Mn": 4.04}}, "list_of_orders": [{"order": "the ground state's order (spins opposed in all of the Mn–Mn pairs at 4.18 Å and all at 5.22 Å)", "energy_meV_per_magnetic_atom": -51}, {"order": "spins opposed in none of the Mn–Mn pairs at 4.18 Å and all at 5.22 Å", "energy_meV_per_magnetic_atom": -45}, {"order": "spins opposed in none of the Mn–Mn pairs at 4.18 Å and half at 5.22 Å", "energy_meV_per_magnetic_atom": -45}, {"order": "spins opposed in all of the Mn–Mn pairs at 4.18 Å and half at 5.22 Å", "energy_meV_per_magnetic_atom": -26}, {"order": "parallel spins", "energy_meV_per_magnetic_atom": 0}]}, "ground_state": {"method": "r²SCAN", "program": "dft", "energy_above_hull_meV_per_atom": 69}, "notes_on_the_results": {"notes": ["By their coarse meshes of k-points, the list's energies can be several meV off.", "Spins are opposed in all of the Mn–Mn pairs at 4.18 Å and in all at 5.21 Å. The spins form alternating (102) layers, 3.0 Å apart.", "This is the lowest state found from six collinear starts. The list's distances and energies, per Mn, are from rougher runs with fewer k-points, on the structure relaxed from parallel spins. With the two compared states relaxed and with the full k-points, this state lies 39 meV per Mn below parallel spins. The list leaves out further states, from +44 up."]}}